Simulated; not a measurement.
{"formula": "C16H8O10Sc2", "space_group": "I4_122", "property": "relaxed structure and formation energy", "method": {"name": "r²SCAN+rVV10", "program": "dft", "known_error": "On molecular and organic crystals with hydrogen in our tests, none with a Hubbard U, it put 14 formation energies 0.1 eV per atom below their measured enthalpies, and made volumes 5% too small, on average. Its competing phases and elements may have used any of our builds. Put on one zero, their energies agreed within 0.13 meV per atom in nine of ten, but about one magnetic run in fifty ended in another state."}, "notes": ["A learned potential took the relaxation's first steps, and DFT finished it. No distortion of lower symmetry was looked for, except any that an order of spins or orbitals brings, so the crystal may be unstable against one.", "The hull is built from a list of measured and predicted phases of these elements, in the same method. Most of those were relaxed by a learned potential and then loosely by DFT, which in a few left the potential's cell as it was.", "In our tests the cohesive energies of 22 transition metals missed by 0.4 eV per atom on average, and a compound carries its elements' errors in proportion.", "The formation energy leaves out zero-point energy, which matters with so much hydrogen.", "An organic compound can lie far above the hull and still keep, since its bonds change only over high barriers.", "The groups are judged by their atoms' distances, and leave out bonds to metals.", "A label such as H1 counts that element's sites, in the structure's order.", "Our list of phases has no other structure of this formula, so none was compared.", "The gap in r²SCAN+rVV10 is typically 20 to 30% too narrow, by our tests."], "values": {"formation_energy_eV_per_atom": -0.92, "energy_above_hull_meV_per_atom": 170, "cohesive_energy_eV_per_atom": 5.89, "band_gap_eV": 3.32, "gap_is_direct": true, "least_direct_gap_eV": 3.32, "density_g_per_cm3": 1.02, "volume_Å3_per_atom": 20.43, "magnetic_order": "none", "covalent_groups_of_non_metals_per_formula_unit": {"C16H6O8": 1, "OH": 2}, "dimensions_of_bonding": 3, "is_polar": false, "nearest_neighbours_Å": {"H–O": 0.96, "H–C": 1.08, "C–O": 1.26, "C–C": 1.39, "Sc–O": 2.08}, "neighbours": {"Sc": "6 O (2 at 2.08, 2 at 2.10 and 2 at 2.11 Å) [ScO₆ octahedron, angles 84 to 100°]", "H1 and H3": "1 C at 1.08 Å", "H2": "1 O at 0.96 Å", "C1 and C3": "1 H at 1.08 Å and 2 C at 1.39 to 1.40 Å (C–C–C 119 to 121°)", "C2 and C4": "3 C at 1.39 to 1.49 Å", "C5": "2 O at 1.26 Å (125° apart) and 1 C at 1.49 Å", "O1": "1 H at 0.96 Å and 2 Sc at 2.08 Å (Sc–O–Sc 127°)", "O2 and O3": "1 C at 1.26 Å and 1 Sc at 2.10 to 2.11 Å (C–O–Sc 137 to 138°)"}, "shortest_distances_of_other_pairs_Å": {"Sc–Sc": 3.72}, "lowest_mixture_of_other_formulas": [{"formula": "C", "share_of_atoms": 0.403}, {"formula": "Sc2(CO3)(OH)4", "space_group": "P2_1/c", "share_of_atoms": 0.389, "formation_energy_eV_per_atom": -2.195, "structure_is_by_analogy": true}, {"formula": "H2O", "space_group": "R-3", "share_of_atoms": 0.167, "formation_energy_eV_per_atom": -1.067, "structure_is_from": "the Materials Project"}, {"formula": "CO2", "space_group": "Pa-3", "share_of_atoms": 0.042, "formation_energy_eV_per_atom": -1.384, "structure_is_from": "the Materials Project"}], "energy_above_that_mixture_meV_per_atom": 170}, "structure": {"cell": {"a": 15.372, "c": 12.447}, "sites": [["Sc", "8e", 0.1836, 0.8164, 0], ["H", "8c", 0, 0, 0.1279], ["H", "8f", 0.693, 0.25, 0.125], ["H", "16g", 0.0636, 0.6245, 0.8254], ["C", "8c", 0, 0, 0.2148], ["C", "8c", 0, 0, 0.4407], ["C", "16g", 0.0365, 0.5689, 0.8669], ["C", "16g", 0.038, 0.5682, 0.9788], ["C", "16g", 0.082, 0.6403, 0.0377], ["O", "8f", 0.7555, 0.25, 0.125], ["O", "16g", 0.0995, 0.7087, 0.9862], ["O", "16g", 0.1006, 0.6277, 0.1352]], "relaxed_in": "r²SCAN+rVV10", "before_relaxation": {"source": "a measured one from the Crystallography Open Database", "space_group": "I4_122", "cell": {"a": 15.382, "c": 12.445}, "sites": [["Sc", "8e", 0.1857, 0.8143, 0], ["H", "8c", 0, 0, 0.13], ["H", "8f", 0.6941, 0.25, 0.125], ["H", "16g", 0.0658, 0.6212, 0.8247], ["C", "8c", 0, 0, 0.2144], ["C", "8c", 0, 0, 0.4393], ["C", "16g", 0.0376, 0.5693, 0.8669], ["C", "16g", 0.0376, 0.5693, 0.9794], ["C", "16g", 0.0826, 0.6375, 0.0374], ["O", "8f", 0.7526, 0.25, 0.125], ["O", "16g", 0.0987, 0.7092, 0.9899], ["O", "16g", 0.1051, 0.6242, 0.1348]]}}, "measured": ["Measured at 7 K: a = 15.382 Å and c = 12.445 Å (Guo et al., Chemical Communications, 2022; COD 7129999). The relaxed volume is 0.1% smaller. In the measured cell, the relaxed fractional coordinates put every atom within 0.09 Å of its measured place."], "notes_on_the_results": {"notes": ["Through its 6 O, Sc shares corners with 2 Sc (Sc–O–Sc 127°). That count leaves out C.", "The formation energy is relative to hcp Sc (ferromagnetic in r²SCAN+rVV10, unlike the real metal; the moments lower that metal by about 40 meV per Sc atom), H₂ molecules, graphite and O₂ molecules.", "No moments survive from a start with parallel spins.", "The band gap is direct, at Γ. The valence bands are as high at the zone-boundary point k = (1, 0, 0), to within 0.01 eV. Here k is in the reciprocal axes of the conventional cell."]}, "run_times": {"relaxation_and_ground_state": ["The learned potential PET-MAD, first guess at the structure, which DFT may not use (72 atoms): 32 s on 4 vCPUs (AMD EPYC).", "r²SCAN+rVV10 single point, 2 runs (72 atoms): 15 s (2×2×2 k-mesh, spin-polarised) and 21 s (3×3×3 k-mesh) on 16 vCPUs (AMD EPYC).", "r²SCAN+rVV10 relaxation (72 atoms, 2×2×2 k-mesh, 6 steps): 22 s on 16 vCPUs (AMD EPYC).", "r²SCAN+rVV10 single point with band energies, 2 runs (72 atoms, 2×2×2 k-mesh): 21 s (bands at 13 k-points) and 35 s (bands at 29 k-points) on 16 vCPUs (AMD EPYC).", "Together these used 33 vCPU-minutes."]}}